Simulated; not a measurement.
{"formula": "Cu2HgSiSe2S2", "space_group": "Fmm2", "property": "point defect", "of": {"defect": "Eu on Hg's site"}, "method": {"name": "r²SCAN supercell at one k-point, searched from several starting structures in PBEsol, corrected for its size, and set against HSE06's band edges", "program": "VASP 6.6.1, with our DFT code for the band edges and the permittivity, and pydefect 0.10.1 for the correction", "known_error": "Levels of a 4f shell weren't checked against measurement, but in r²SCAN Eu's lay 1.1 and 2.9 eV nearer the valence band, in two crystals, than an empirical model of spectra puts them; formation energies were 0.5 eV off for Schottky and Frenkel pairs, nearly all in halides, and a like calculation of neutral oxygen vacancies was 0.8 eV off."}, "notes": ["Charges from +3 to −1 were calculated, in a supercell of 48 atoms whose images lie 10.3 Å apart. There, at one mean-value k-point, away from Γ, VASP relaxed 17 defect structures with PBEsol, and then, with r²SCAN, the best at each charge that the defect held. A relaxation stops, often at its first step in the second functional, once it is predicted to gain under 4 meV more in the first or 8 meV in the second, and that gain is counted. One that runs out of steps may have up to 50 meV left. The size correction (after Kumagai and Oba) uses a static permittivity of 10.9 to 17.2 by axis, from our DFT code's perturbation theory with r²SCAN. That functional gives this crystal a direct gap of only 0.53 eV, so the permittivity is a rough one, from a coarse k-mesh that avoids the points of high symmetry.", "Where Eu has a partly filled d or f shell, its levels are less sure, since r²SCAN misplaces such a shell. Spin–orbit coupling is left out, though it is strong in the f shell of Eu.", "Each charge's spin was set by Hund's rule. Only the nearest neighbours are listed, so longer bonds may be left out.", "The remaining notes are on the crystal's structure and ground state.", "r²SCAN puts Cu's and Ag's filled d levels too high, so such a compound's gap is typically 0.6 to 1.1 eV too narrow, and can close."], "values": {"host_band_gap_eV": 1.32, "stable_charges": [0], "further_charges_may_be_stable": true, "transition_levels": [], "formation_energy_with_fermi_level_at_valence_band_top_eV": {"0": 0.8}, "formation_energy_with_fermi_level_in_mid_gap_eV": 0.8, "growth_for_these_energies": {"favours_the_defect": "most", "chemical_potentials_from_elements_at_0_K_eV": {"Eu": -4.38, "Hg": 0.0}, "in_equilibrium_with": ["the phases into which the crystal would decompose, in its place", "solid HgSe from the Materials Project", "solid Hg₂SiSe₄ (structure by analogy)", "solid Eu₃Si₂Se₇ from our own calculations"]}, "unpaired_electrons": {"0": 7}}, "structure": {"cell": {"a": 7.92, "b": 7.962, "c": 10.574}, "sites": [["Cu", "8b", 0.25, 0.25, 0], ["Hg", "4a", 0, 0, 0.2376], ["Si", "4a", 0, 0, 0.7272], ["Se", "8c", 0, 0.2195, 0.8681], ["S", "8d", 0.2167, 0, 0.6043]], "relaxed_in": "r²SCAN", "starting_structure": "a calculated one from the Open Quantum Materials Database"}, "ground_state": {"method": "r²SCAN", "program": "our DFT code", "energy_above_hull_meV_per_atom": 23, "magnetic_order": "none"}, "notes_on_the_results": {"notes": ["Aligned by the mean electrostatic potential, HSE06's valence-band top lies 0.66 eV below r²SCAN's, and its conduction-band bottom 0.12 eV above r²SCAN's, whose gap is 0.54 eV with the supercell's settings. These values leave out spin–orbit coupling, which hardly changes the ground state's gap. Unless it is said below, a deep level stays put while those edges move, so its depth changes by that edge's shift.", "The defect is neutral at every Fermi level, with no level in the gap. It isn't clear whether one of its orbitals shifts with a band edge from r²SCAN to HSE06, which leaves its donor level (between 0.65 and 1.32 eV below the conduction-band bottom) unsettled.", "At a charge of 0, with seven unpaired electrons and 98% of the atoms' spin on one Eu, it has 2 S at 2.74 Å, 2 Se at 2.98 Å and 1 Cu at 3.32 Å, where Hg had 2 Se at 2.63 Å and 2 S at 2.65 Å, and lies 0.8 Å off the site.", "These energies put the crystal 23 meV per atom above its competing phases of other formulas, which is within the functional's error, so it is taken as level with them, which narrows the chemical potentials' range or fixes them.", "These further numbers aren't settled. A state at a charge of +1 isn't counted, since a carrier is too loosely held for this method to be trusted on its energy. If it is counted, then by r²SCAN's own states, at +2, +1, 0 and −1, (+1/0) lies 0.01 eV above the valence-band top. A carrier in a wide orbital is counted from its band edge there, and moves with it from r²SCAN to HSE06. The energy of so spread a hole depends on the cell. At its one k-point, the perfect crystal's highest filled level lies 0.20 eV below the valence-band top."]}, "run_times": {"this_property": ["Our DFT code, r²SCAN single point (8 atoms, 4×4×4 k-mesh): 5 s on 4 vCPUs (AMD EPYC).", "Our DFT code, HSE06 single point with band energies (8 atoms, 5×5×5 k-mesh, bands at 2 k-points): 83 s on 16 vCPUs (AMD EPYC).", "Our DFT code, r²SCAN single point with band energies (8 atoms, 5×5×5 k-mesh, bands at 4 k-points): 11 s on 4 vCPUs (AMD EPYC).", "Our DFT code, r²SCAN DFPT permittivity and Born charges with their ground state (8 atoms, 4×4×4 k-mesh): 7.1 min on 4 vCPUs (AMD EPYC).", "Our DFT code, r²SCAN DFPT Γ-point phonons with their ground state (8 atoms, 4×4×4 k-mesh): 27 s on 16 vCPUs (AMD EPYC).", "pydefect, finite-size charge corrections, 18 runs: 2 to 6 s each on 4 vCPUs (AMD EPYC), summing to 47 s.", "Its runs, timed or not, include those on the perfect crystal, and any on an element, but not those behind its hull of competing phases."]}}